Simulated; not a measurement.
{"formula": "K3SbBr6", "space_group": "P2_1/c", "property": "relaxed structure and formation energy", "method": {"name": "r²SCAN+rVV10", "program": "dft"}, "notes": ["A learned potential took the relaxation's first steps, and DFT finished it. No distortion of lower symmetry was looked for, except any that an order of spins or orbitals brings, so the crystal may be unstable against one.", "The values with spin–orbit coupling rest on a further run, with no atom moved. All the others leave it out.", "The hull is built from a list of measured and predicted phases of these elements, in the same method. Most of those were relaxed by a learned potential and then loosely by DFT, which in a few left the potential's cell as it was.", "A label such as K1 counts that element's sites, in the structure's order.", "The formation energy is relative to bcc K, rhombohedral Sb and solid Br₂.", "The gap of a halide in r²SCAN+rVV10 is typically 25 to 35% too narrow, by our tests.", "With spin–orbit coupling a gap in r²SCAN+rVV10 is usually too narrow, so it needn't be nearer the real one than the gap without."], "values": {"formation_energy_eV_per_atom": -1.466, "energy_above_hull_meV_per_atom": 13, "cohesive_energy_eV_per_atom": 2.91, "band_gap_eV": 3.32, "gap_is_direct": false, "least_direct_gap_eV": 3.39, "density_g_per_cm3": 3.45, "volume_Å3_per_atom": 34.59, "magnetic_order": "none", "formation_energy_with_spin_orbit_eV_per_atom": -1.46, "band_gap_with_spin_orbit_eV": 3.1, "least_direct_gap_with_spin_orbit_eV": 3.18, "dimensions_of_bonding": 3, "is_polar": false, "nearest_neighbours_Å": {"Sb–Br": 2.81, "K–Br": 3.18}, "neighbours": {"K1": "6 Br (4 at 3.18 and 2 at 3.21 Å) [KBr₆ octahedron, angles 85 to 95°]", "K2": "8 Br at 3.24 to 4.03 Å [1 more Br at 4.69 Å]", "Sb": "6 Br (4 at 2.81 and 2 at 2.82 Å) [SbBr₆ octahedron]", "Br1": "1 Sb at 2.81 Å and 4 K at 3.18 to 3.80 Å", "Br2": "1 Sb at 2.82 Å and 4 K (3 at 3.21 to 3.44 and 1 at 4.03 Å)", "Br3": "1 Sb at 2.81 Å and 3 K (1 at 3.18 and 2 at 3.24 Å)"}, "lowest_mixture_of_other_formulas": [{"formula": "K3Sb2Br9", "space_group": "P2_1/c", "share_of_atoms": 0.7, "formation_energy_eV_per_atom": -1.264, "structure_is_by_analogy": true}, {"formula": "KBr", "space_group": "Fm-3m", "share_of_atoms": 0.3, "formation_energy_eV_per_atom": -1.979, "structure_is_from": "the Materials Project"}], "energy_above_that_mixture_meV_per_atom": 13}, "structure": {"cell": {"a": 7.504, "b": 8.365, "c": 13.139, "beta": 122.99}, "sites": [["K", "2a", 0, 0, 0], ["K", "4e", 0.206, 0.0974, 0.7473], ["Sb", "2d", 0.5, 0, 0.5], ["Br", "4e", 0.1317, 0.1685, 0.4406], ["Br", "4e", 0.2734, 0.7092, 0.4272], ["Br", "4e", 0.4081, 0.0532, 0.2652]], "relaxed_in": "r²SCAN+rVV10", "before_relaxation": {"source": "a calculated one from the Open Quantum Materials Database", "space_group": "P2_1/c", "cell": {"a": 7.872, "b": 8.435, "c": 13.775, "beta": 124.26}, "sites": [["K", "2a", 0, 0, 0], ["K", "4e", 0.2139, 0.0824, 0.7458], ["Sb", "2d", 0.5, 0, 0.5], ["Br", "4e", 0.1485, 0.1772, 0.4394], ["Br", "4e", 0.2594, 0.7183, 0.4248], ["Br", "4e", 0.4046, 0.0546, 0.2709]]}}, "notes_on_the_results": {"notes": ["Another structure of this formula, one from the Materials Project in space group Fm-3m, lies 106 meV per atom above the crystal.", "No moments survive from a start with parallel spins.", "The band gap is indirect, from the zone-boundary point k = (0, 0.5, 0.5) to the zone-boundary point k = (0.5, 0, 0). The least direct gap lies at the zone-boundary point k = (0.5, 0, 0). Here k is in the reciprocal axes of the conventional cell."], "on_the_method": {"known_error": "On compounds with a large volume per atom in our tests, it missed measured formation enthalpies by 0.06 eV per atom and volumes by 1.7% on average. Its competing phases and elements may have used any of our builds. Put on one zero, their energies agreed within 0.13 meV per atom in nine of ten, but about one magnetic run in fifty ended in another state."}}, "run_times": {"relaxation_and_ground_state": ["The learned potential PET-MAD, first guess at the structure, which DFT may not use (20 atoms): 16 s on 4 vCPUs (AMD EPYC).", "r²SCAN+rVV10 single point, 2 runs (20 atoms): 15 s (18 k-points, spin-polarised) and 15 s (60 k-points) on 16 vCPUs (Intel Xeon).", "r²SCAN+rVV10 single point (20 atoms, 12 k-points): 14 s on 4 vCPUs (Intel Xeon).", "r²SCAN+rVV10 relaxation (20 atoms, 18 k-points, 7 steps): 18 s on 16 vCPUs (Intel Xeon).", "r²SCAN+rVV10 single point with band energies, 2 runs (20 atoms, 18 k-points): 15 s (bands at 21 k-points) and 36 s (bands at 46 k-points) on 16 vCPUs (Intel Xeon).", "r²SCAN+rVV10+SOC single point with band energies, 2 runs (20 atoms, 12 k-points): 21 s (bands at 13 k-points) and 32 s (with a search for the band edges over many further k-points) on 16 vCPUs (Intel Xeon).", "Together these used 43 vCPU-minutes."]}}